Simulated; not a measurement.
{"formula": "Sc4Rh3Al16", "space_group": "P4/mmm", "property": "plasma frequency and Fermi velocity", "method": {"name": "r²SCAN", "program": "The DFT code and BoltzTraP2 26.3.1", "known_error": "In our tests on 28 metals, its plasma frequencies missed the measured ones by 13% in the median and were mostly too high, most of all in the magnets Fe and FeSn, at 1.7 and 2.6 times the measured."}, "notes": ["BoltzTraP2 interpolated the bands from 369 irreducible k-points. The sums over the Fermi surface are at 300 K, without spin–orbit coupling. The plasma frequency is Drude's, unscreened. All electrons are taken to have one mean free path λ, which isn't calculated. Correlations that make electrons heavier are left out."], "values": {"plasma_frequency_eV": 2.85, "rms_fermi_velocity_1e5_m_per_s": 4.58, "resistivity_times_mean_free_path_1e-16_ohm_m2": 29.8, "lowest_plasma_frequency_eV": 2.26, "highest_plasma_frequency_eV": 3.11, "resistivity_times_mean_free_path_along_best_axis_1e-16_ohm_m2": 26.7, "resistivity_times_mean_free_path_along_worst_axis_1e-16_ohm_m2": 38.6}, "structure": {"cell": {"a": 5.984, "c": 10.941}, "sites": [["Sc", "4i", 0, 0.5, 0.1893], ["Rh", "1a", 0, 0, 0], ["Rh", "2e", 0, 0.5, 0.5], ["Al", "2g", 0, 0, 0.2181], ["Al", "2h", 0.5, 0.5, 0.1943], ["Al", "4j", 0.2816, 0.2816, 0], ["Al", "8r", 0.2505, 0.2505, 0.3767]], "relaxed_in": "r²SCAN", "starting_structure": "a calculated one from the Alexandria database"}, "ground_state": {"method": "r²SCAN", "program": "dft", "energy_above_hull_meV_per_atom": 40, "magnetic_order": "none"}, "notes_on_the_results": {"notes": ["The plasma frequency is 3.11 eV in the ab plane and 2.26 along c, with a root mean square of 2.85. On their own k-mesh, these sums have 0.25 states per eV and atom at the Fermi level.", "The resistivity times λ is 26.7 × 10⁻¹⁶ Ω m² in the ab plane and 38.6 along c, with a harmonic mean of 29.8."]}, "run_times": {"this_property": ["r²SCAN single point with band energies, 7 runs (23 atoms, 128 k-points): from 10 s (bands at 30 k-points) to 30 s (bands at 320 k-points) on 16 vCPUs (AMD EPYC), summing to 2.6 min.", "BoltzTraP2, band interpolation and Boltzmann transport, 4 runs (23 atoms, 9 bands): from 3 s (65 irreducible k-points) to 6 s (369 irreducible k-points) on 4 vCPUs (AMD EPYC), summing to 18 s.", "Together these used 43 vCPU-minutes."]}}